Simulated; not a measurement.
{"formula": "NaGaNpO5", "space_group": "C2/c", "property": "magnetic ordering temperature, exchange couplings and magnons", "method": {"name": "r²SCAN+U (U = 1 eV on Np) fit to collinear orders' energies, with a classical Monte Carlo", "program": "The DFT code and UppASD 6.0.2", "known_error": "Our tests had too few crystals with such spins to give its error."}, "notes": ["The couplings are from the energies of collinear orders, with the relaxed crystal held. 16 runs were made, in cells of up to 32 atoms. The k-meshes have 24 to 45 points.", "The Curie–Weiss temperature is much rougher than an ordering temperature, and can have the wrong sign where couplings compete.", "With the same couplings, quantum spins S would have mean-field and Curie–Weiss temperatures (S + 1)/S times as large as these classical ones.", "With a U the couplings and magnons may still be too strong. Classical spins order too low, which can hide that in the temperature.", "The remaining notes are on the crystal's structure and ground state.", "The ground state's moments on neptunium are the spins alone, without the orbital moments that spin–orbit coupling brings. The real moments on neptunium, and their order, may be quite different, or they may vanish.", "With spin–orbit coupling a gap in r²SCAN+U is usually too narrow, so it needn't be nearer the real one than the gap without.", "r²SCAN+U can choose the wrong magnetic order, or give one to a crystal that really has none."], "caution": "The crystal's structure or ground state is in some doubt; see the notes after the results.", "structure": {"cell": {"a": 6.933, "b": 9.292, "c": 7.825, "beta": 114.96}, "sites": [["Na", "4e", 0, 0.3348, 0.25], ["Ga", "4e", 0, 0.689, 0.25], ["Np", "4a", 0, 0, 0], ["O", "4e", 0, 0.0808, 0.25], ["O", "8f", 0.1125, 0.1969, 0.6232], ["O", "8f", 0.1936, 0.436, 0.9169]], "relaxed_in": "r²SCAN+U (U = 1 eV on Np)", "starting_structure": "a calculated one from the Alexandria database"}, "values": {"neel_temperature_K": null}, "ground_state": {"method": "r²SCAN+U", "program": "dft", "energy_above_hull_meV_per_atom": 73, "magnetic_order": "antiferromagnetic"}, "notes_on_the_results": {"notes": ["Because of the f moments of Np, none of the figures below is given as a value.", "They are fitted to E = −Σ J e·e over pairs of unit vectors, so a positive J favours parallel spins. There are 7 couplings, out to 7.8 Å, which take in those of longer bonds. Of the couplings, 1 is too small to tell from none, and taken as none. The fit has no separate term for one bond within that reach, at 7.77 Å, so its coupling is either missing or taken in by others. The fit misses the energies by 0.01 meV per spin, where those energies span 6.1 meV per spin. The spins are Np 1.0 μB, by the orders' net moments. Spin–orbit coupling is left out, and the functional describes the f moments of Np badly, so what follows may be far from the truth.", "The chief couplings in meV, each with the first atom's number of such neighbours and how their spins lie: Np–Np −2.69 (2 at 3.91 Å, opposed), −0.19 (2 at 5.80 Å, opposed), −0.01 (2 at 5.80 Å, opposed), +0.01 (4 at 6.12 Å, parallel), −0.13 (2 at 6.36 Å, opposed), +0.08 (2 at 7.83 Å, parallel).", "All of one atom's couplings add up to: Np +6.27 meV. In such a sum each counts as positive where it favours this order. In the model, parallel spins lie 6.1 meV per spin above this order, with the structure held.", "In the model this order is stable against every small turn, so no spiral, canting or other order lies lower.", "In a classical Monte Carlo (UppASD) it orders at 11 K, against 24 K in mean field. The Curie–Weiss temperature is −23 K for these classical spins.", "Magnons, by UppASD's linear spin-wave theory without anisotropy: their band is 13 meV wide, and long waves travel at 7.2 km/s in the fastest direction and 2.4 in the slowest.", "The remaining notes are on the crystal's structure and ground state.", "The ground state's band edges weren't searched for again with spin–orbit coupling, so its gap with that may be too wide."]}, "run_times": {"this_property": ["r²SCAN+U single point, 15 runs (spin-polarised): from 18 s to 97 s (both of those: 32 atoms, 24 k-points) on 16 vCPUs, summing to 12 min.", "r²SCAN+U single point (16 atoms, 45 k-points, spin-polarised): 41 s on 4 vCPUs (Intel Xeon).", "UppASD, classical Heisenberg Monte Carlo temperature scan with the model's ground state and spin waves (4 spins and 28 couplings per cell, supercells of some thousands of spins): 27 s on 16 vCPUs (AMD EPYC).", "Together these used 3.5 vCPU-hours."]}}